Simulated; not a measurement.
{"formula": "Rb5ErHfMo6O24", "space_group": "R-3c", "property": "Bader charges", "method": {"name": "r²SCAN, with Bader's analysis of the density", "program": "our DFT code", "known_error": "In our tests on ten compounds of lanthanides with 4f in the core, our DFT code's charge on the lanthanide was 0.03 to 0.08 e higher than VASP's, and no other element's differed by more."}, "notes": ["Sites are numbered by element in the order of the structure's list, and are given only where an element's atoms differ by 0.05 e or more.", "A Bader charge is not an oxidation state: in a salt it's usually smaller, and in an alloy it also counts how the atoms share the space.", "Our own script averages the atoms' charges, and gives any maximum of the density on a bond between two like atoms of a non-metal or metalloid to those atoms.", "The values leave out spin–orbit coupling.", "The remaining notes are on the crystal's structure and ground state.", "Er is calculated as trivalent, with its 4f electrons held in the core, so their moment and levels are left out. Its PAW file is pslibrary's, regenerated with an added f projector that was set by agreement with VASP.", "The gap in r²SCAN is usually too narrow, but the 4f levels that are left out, above all Pr's and Tb's, can really lie inside a wide gap, and make the real one narrower still."], "structure": {"cell": {"a": 10.775, "c": 38.744}, "sites": [["Rb", "12c", 0, 0, 0.1467], ["Rb", "18e", 0.3894, 0, 0.25], ["Er", "6b", 0, 0, 0], ["Hf", "6a", 0, 0, 0.25], ["Mo", "36f", 0.0202, 0.3926, 0.367], ["O", "36f", 0.0017, 0.2727, 0.8427], ["O", "36f", 0.0231, 0.2509, 0.3877], ["O", "36f", 0.0366, 0.1779, 0.4647], ["O", "36f", 0.0793, 0.1806, 0.719]], "relaxed_in": "r²SCAN", "starting_structure": "a calculated one from the Materials Project"}, "values": {"mean_charges_e": {"Rb": 0.9, "Er": 2.3, "Hf": 2.78, "Mo": 2.71, "O": -1.08}, "charges_of_unlike_sites_e": {"O1": -0.98, "O2": -1.01, "O3": -1.12, "O4": -1.19}, "mean_basin_volumes_Å3": {"Rb": 26.2, "Er": 12.9, "Hf": 10.0, "Mo": 11.0, "O": 17.6}}, "ground_state": {"method": "r²SCAN", "program": "our DFT code", "energy_above_hull_meV_per_atom": 0, "magnetic_order_without_4f_moments": "none"}, "run_times": {"this_property": ["Our DFT code, r²SCAN single point with Bader charges (74 atoms, 36 k-points): 40 s on 16 vCPUs (AMD EPYC)."]}}